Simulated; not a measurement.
{"formula": "Tl2PtCl6", "space_group": "Fm-3m", "property": "surface energy and band edges", "of": {"face": "(1 1 1)", "termination": "TlCl3, with Pt at 1.36 Å beneath it as cut"}, "method": {"name": "r²SCAN+rVV10 on a slab, with HSE06 for the band edges that are marked so", "program": "dft", "known_error": "In our tests on ten faces, ionisation energies were on average 0.4 eV off in HSE06 and 0.8 in r²SCAN, and up to 1.1 and 1.7 too low (MgO), and seven faces' affinities 0.3 and 0.4 eV off on average, and up to 0.9 and 1.2; the surface energy is untested."}, "notes": ["The cut breaks 14.7 Tl–Cl (3.43 Å) bonds per nm², for the two new faces together.", "The slab is bare and stoichiometric. A learned potential (PET-OMat) chose its cut and starting positions, from which r²SCAN+rVV10 relaxed it, with its middle held. A reconstruction may have been missed.", "The remaining notes are on the crystal's structure and ground state.", "In our tests on compounds of Rh, Ir, Pd, Pt or Au with oxygen or a halogen, the gap in r²SCAN+rVV10 was typically 30 to 50% narrower than HSE06's, which may itself be too wide."], "values": {"surface_energy_J_per_m2": 0.19, "ionisation_energy_eV": 7.06, "electron_affinity_eV": 5.39, "ionisation_energy_hse06_eV": 7.54, "electron_affinity_hse06_eV": 4.97, "gap_at_face_eV": 1.67, "tensile_surface_stress_averaged_over_directions_N_per_m": 0.1, "outer_atoms_move_out_from_slab_middle_A": {"Cl": 0.01, "Tl": -0.26}}, "structure": {"cell": {"a": 9.694}, "sites": [["Tl", "8c", 0.25, 0.25, 0.25], ["Pt", "4a", 0, 0, 0], ["Cl", "24e", 0.2399, 0, 0]], "relaxed_in": "r²SCAN+rVV10", "starting_structure": "a measured one from the Crystallography Open Database", "slab": {"atoms": 36, "thickness_A": 22.4, "surface_cell": {"a": 6.85, "b": 6.85, "gamma": 120.0}}}, "ground_state": {"method": "r²SCAN+rVV10", "program": "dft", "energy_above_hull_meV_per_atom": 0, "magnetic_order": "none"}, "notes_on_the_results": {"notes": ["The values leave out spin–orbit coupling, which takes the crystal's gap from 1.67 to 1.61 eV, and can move both band edges."]}, "run_times": {"this_property": ["The learned potential PET-OMat, first guess at the structure, which DFT may not use (9 atoms): 8 s on 4 vCPUs (AMD EPYC).", "The learned potential PET-OMat, screening and relaxations of candidate slabs, 3 runs (at most 128 atoms): from 41 s (1 face) to 3.8 min (7 faces) on 16 vCPUs (AMD EPYC), summing to 5.6 min.", "r²SCAN+rVV10 relaxation in a fixed cell, 6 runs (cell with vacuum): from 10 s (27 atoms, 6 k-points, 5 steps) to 86 s (72 atoms, 9 k-points, 6 steps) on 16 vCPUs, summing to 3.7 min.", "r²SCAN+rVV10 single point, 8 runs: from 9 s (9 atoms, 45 k-points) to 39 s (27 atoms, 9 k-points, cell with vacuum) on 4 vCPUs (Intel Xeon), summing to 3.4 min.", "r²SCAN+rVV10 single point, 4 runs (cell with vacuum): from 14 s (45 atoms, 9 k-points) to 51 s (45 atoms, 2 k-points) on 16 vCPUs, summing to 2.3 min.", "r²SCAN+rVV10 single point with band energies, 3 runs (9 k-points, cell with vacuum): from 22 s (36 atoms, bands at 7 k-points) to 2.1 min (72 atoms, bands at 15 k-points) on 16 vCPUs (Intel Xeon), summing to 3.1 min.", "r²SCAN+rVV10 single point with band energies, 2 runs (9 atoms, bands at 1 k-point): 5 s (3×3×3 k-mesh) and 6 s (4×4×4 k-mesh) on 4 vCPUs (Intel Xeon).", "HSE06 single point with band energies (9 atoms, 4×4×4 k-mesh, bands at 1 k-point): 16 s on 16 vCPUs (AMD EPYC).", "HSE06 single point, 3 runs (cell with vacuum): from 27 s (27 atoms, 4 k-points) to 74 s (45 atoms, 2 k-points) on 16 vCPUs (Intel Xeon), summing to 2.2 min.", "Together these used 4.8 vCPU-hours.", "These runs were for 3 cuts of its faces together."]}}